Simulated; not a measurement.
{"formula": "SrGe2F6", "space_group": "C2/c", "property": "electric field gradients and quadrupole couplings", "method": {"name": "r²SCAN", "program": "dft", "known_error": "In our tests on 74 crystals, 83 quadrupole couplings of various elements lay typically 10% from the measured ones, and within 25% four times in five, though small ones can be far off."}, "notes": ["The gradients are for atoms at rest. Vzz is the tensor's principal value of largest size. A coupling is the size of eQVzz/h, for the isotope's tabulated quadrupole moment Q (Stone, IAEA, INDC(NDS)-0833, 2021). A site's number counts its element's sites in the structure's order.", "The remaining notes are on the crystal's structure and ground state.", "The gap of a halide in r²SCAN is typically 25 to 35% too narrow, by our tests."], "values": {"sites": {"Sr": {"Vzz_1e21_V_per_m2": -4.65, "asymmetry": 0.38, "isotope": "87Sr", "quadrupole_coupling_size_MHz": 34.3, "highest_NQR_line_MHz": 5.65}, "Ge": {"Vzz_1e21_V_per_m2": -18.6, "asymmetry": 0.3, "Vzz_axis": "at 54° to its shortest bond (to F)", "isotope": "73Ge", "quadrupole_coupling_size_MHz": 87.9, "highest_NQR_line_MHz": 14.5}, "F1": {"Vzz_1e21_V_per_m2": 8.56, "asymmetry": 0.18}, "F2": {"Vzz_1e21_V_per_m2": 9.61, "asymmetry": 0.31}, "F3": {"Vzz_1e21_V_per_m2": 10.2, "asymmetry": 0.1}}}, "structure": {"cell": {"a": 10.221, "b": 11.453, "c": 7.892, "beta": 132.78}, "sites": [["Sr", "4e", 0, 0.0772, 0.25], ["Ge", "8f", 0.1314, 0.3818, 0.1392], ["F", "8f", 0.1193, 0.0897, 0.6774], ["F", "8f", 0.1726, 0.2333, 0.259], ["F", "8f", 0.1812, 0.4427, 0.3958]], "relaxed_in": "r²SCAN", "starting_structure": "a calculated one from the Alexandria database"}, "ground_state": {"method": "r²SCAN", "program": "dft", "energy_above_hull_meV_per_atom": 87, "magnetic_order": "none"}, "notes_on_the_results": {"notes": ["By Löwdin's projections, Ge's p orbital along the axis of Vzz holds 0.64 electrons, and the two across it 0.33 each on average. These counts move charge from anions to cations, so they compare only between sites with like neighbours, and to about 0.03 electron. In our tests such counts followed large changes of a gradient, but not always those of about 10%."]}, "run_times": {"this_property": ["r²SCAN single point with electric field gradients (18 atoms, 5×5×5 k-mesh): 8 s on 16 vCPUs (AMD EPYC).", "r²SCAN single point (18 atoms, 5×5×5 k-mesh): 11 s on 16 vCPUs (AMD EPYC).", "Together these used 5.1 vCPU-minutes."]}}